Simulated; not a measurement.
{"formula": "BaRhRuO6", "space_group": "P312", "property": "surface energy and work function", "of": {"face": "(1 0 -1 0)", "terminations": ["half a plane of BaO2, with Ru at 1.50 Å beneath it as cut", "half a plane of BaO2, with Rh at 1.53 Å beneath it as cut"]}, "method": {"name": "r²SCAN on a slab", "program": "dft", "known_error": "In our r²SCAN tests on four faces of Fe and Ni, work functions were 0.25 to 1.0 eV too low, and Fe's mean surface energy matched measurement; other magnets' are untested."}, "notes": ["The slab was started in the crystal's magnetic order, and no other was tried at the face.", "The surface stress is rough: in our test on one face of a metal, it went from 0.8 to 1.9 N/m with the mesh and the thickness.", "The moments are sizes, for each element's outermost atoms, however deep those lie. Each is within a sphere whose radius is about 0.4 of its atom's shortest bond, so a change in that bond at the face changes the value by that alone.", "The cut leaves half of one plane on each side, and a face that ends in a whole plane can have very different values.", "The cut breaks 6.8 Ba–O (2.68 Å), 3.4 Rh–O (1.96 Å) and 3.4 Ru–O (1.92 Å) bonds per nm², for the two new faces together.", "The slab's two sides differ, so its energy and stress are their means, and any pair of numbers is in the order of the terminations.", "The slab is bare and stoichiometric. A learned potential (PET-OMat) chose its cut and starting positions, from which r²SCAN relaxed it, with its middle held. A reconstruction may have been missed, and no other thickness was tried.", "The remaining notes are on the crystal's structure and ground state.", "The ground state leaves out spin–orbit coupling, which is strong on Rh and Ru, and can change or remove the moments, and with them the order and any gap.", "r²SCAN can choose the wrong magnetic order, or give one to a crystal that really has none."], "caution": "The crystal's structure or ground state is in some doubt; see the notes after the results.", "values": {"mean_surface_energy_J_per_m2": 0.98, "work_function_eV": [4.47, 4.67], "mean_tensile_surface_stress_averaged_over_directions_N_per_m": -0.2, "outer_atoms_move_out_from_slab_middle_A": [{"Ba": -0.29, "O": 0.03}, {"Ba": -0.33, "O": -0.07}], "moment_within_spheres_of_topmost_atoms_μB": [{"Ru": 0.71, "Rh": 0.19}, {"Ru": 1.19, "Rh": 0.65}], "their_moment_within_spheres_in_the_crystal_μB": [{"Ru": 1.11, "Rh": 0.53}, {"Ru": 1.11, "Rh": 0.53}]}, "structure": {"cell": {"a": 5.246, "c": 5.595}, "sites": [["Ba", "1a", 0, 0, 0], ["Rh", "1d", "1/3", "2/3", 0.5], ["Ru", "1f", "2/3", "1/3", 0.5], ["O", "6l", 0.3936, 0.0052, 0.3091]], "relaxed_in": "r²SCAN", "starting_structure": "a calculated one from the Alexandria database", "slab": {"atoms": 54, "thickness_A": 13.6, "surface_cell": {"a": 5.25, "b": 11.19, "gamma": 90.0}}}, "ground_state": {"method": "r²SCAN", "program": "dft", "energy_above_hull_meV_per_atom": 21, "magnetic_order": "antiferromagnetic"}, "notes_on_the_results": {"notes": ["The slab has a gap of 0.15 eV, at whose middle the Fermi level is taken.", "Another cut of this face gives 1.11 J/m², as the mean of its two sides.", "The remaining notes are on the crystal's structure and ground state.", "Without a U, the gap in r²SCAN of a compound with moments on an open d shell can be several times too narrow."]}, "run_times": {"this_property": ["The learned potential PET-OMat, first guess at the structure, which DFT may not use (18 atoms): 10 s on 4 vCPUs (AMD EPYC).", "The learned potential PET-OMat, screening and relaxations of candidate slabs, 4 runs: from 1.9 min (at most 96 atoms, 1 face) to 6.7 min (at most 200 atoms, 5 faces) on 16 vCPUs, summing to 15 min.", "r²SCAN relaxation in a fixed cell, 4 runs (spin-polarised, cell with vacuum): from 2.9 min (36 atoms, 28 k-points, 6 steps) to 7.8 min (54 atoms, 21 k-points, 8 steps) on 16 vCPUs (AMD EPYC), summing to 19 min.", "r²SCAN single point, 7 runs (spin-polarised): from 2.9 min (18 atoms, 836 k-points) to 6.3 min (54 atoms, 55 k-points, cell with vacuum) on 16 vCPUs (AMD EPYC), summing to 30 min.", "r²SCAN single point with band energies, 2 runs (54 atoms, bands at 22 k-points, spin-polarised, cell with vacuum): 5.8 min (44 k-points) and 6.7 min (55 k-points) on 16 vCPUs (AMD EPYC).", "Together these used 21 vCPU-hours.", "These runs were for 4 cuts of its faces together."]}}